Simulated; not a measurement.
{"formula": "Ag4Au2Bi3", "space_group": "C2/m", "property": "relaxed structure and formation energy", "method": {"name": "r²SCAN", "program": "dft", "known_error": "On compounds other than oxides and halides in our tests, it missed measured formation enthalpies by 0.06 eV per atom and volumes by 1.6% on average. Its competing phases and elements may have used any of our builds. Put on one zero, their energies agreed within 0.13 meV per atom in nine of ten, but about one magnetic run in fifty ended in another state."}, "notes": ["A learned potential took the relaxation's first steps, and DFT finished it. No distortion of lower symmetry was looked for, except any that an order of spins or orbitals brings, so the crystal may be unstable against one.", "The values with spin–orbit coupling rest on a further run, with no atom moved. All the others leave it out. In our tests on four compounds of Pb, formation energies lay 0.12 eV per atom below measured enthalpies on average without the coupling, and 0.03 below with it.", "The hull is built from a list of measured and predicted phases of these elements, in the same method. Most of those were relaxed by a learned potential and then loosely by DFT, which in a few left the potential's cell as it was.", "In our tests the cohesive energies of 22 transition metals missed by 0.4 eV per atom on average, and a compound carries its elements' errors in proportion.", "Without spin–orbit coupling, which lowers free atoms of Tl, Pb, Bi and Po, the cohesive energy is too high.", "The states at the Fermi level are averaged over about 0.1 eV.", "A label such as Ag1 counts that element's sites, in the structure's order.", "The formation energy is relative to fcc Ag, fcc Au and rhombohedral Bi.", "Our list of phases has no other structure of this formula, so none was compared."], "structure": {"cell": {"a": 10.657, "b": 4.578, "c": 8.554, "beta": 105.02}, "sites": [["Ag", "4i", 0.0706, 0, 0.6703], ["Ag", "4i", 0.3041, 0, 0.9455], ["Au", "4i", 0.2638, 0, 0.2659], ["Bi", "2a", 0, 0, 0], ["Bi", "4i", 0.3761, 0, 0.6154]], "relaxed_in": "r²SCAN", "before_relaxation": {"source": "a calculated one from the Alexandria database", "space_group": "C2/m", "cell": {"a": 10.657, "b": 4.646, "c": 8.604, "beta": 104.13}, "sites": [["Ag", "4i", 0.0737, 0, 0.6684], ["Ag", "4i", 0.3063, 0, 0.946], ["Au", "4i", 0.2606, 0, 0.2653], ["Bi", "2a", 0, 0, 0], ["Bi", "4i", 0.3784, 0, 0.6135]]}}, "values": {"formation_energy_eV_per_atom": 0.093, "energy_above_hull_meV_per_atom": 137, "cohesive_energy_eV_per_atom": 2.7, "band_gap_eV": 0.0, "states_at_fermi_level_per_eV_per_atom": 0.37, "unenhanced_sommerfeld_coefficient_mJ_per_K2_per_mol_of_atoms": 0.87, "density_g_per_cm3": 11.97, "volume_Å3_per_atom": 22.39, "magnetic_order": "none", "formation_energy_with_spin_orbit_eV_per_atom": 0.122, "band_gap_with_spin_orbit_eV": 0.0, "states_at_fermi_level_with_spin_orbit_per_eV_per_atom": 0.43, "dimensions_of_bonding": 3, "is_polar": false, "nearest_neighbours_Å": {"Ag–Ag": 2.83, "Ag–Au": 2.86, "Au–Bi": 2.92, "Ag–Bi": 3.04}, "neighbours": {"Ag1": "2 Au at 2.86 Å, 2 Ag at 2.91 and 2.95 Å and 6 Bi at 3.04 to 3.50 Å", "Ag2": "3 Ag (2 at 2.83 and 1 at 2.95 Å), 3 Au (1 at 2.88 and 2 at 2.89 Å) and 4 Bi (2 at 3.05, 1 at 3.11 and 1 at 3.39 Å)", "Au": "5 Ag (2 at 2.86, 1 at 2.88 and 2 at 2.89 Å) and 4 Bi (1 at 2.92, 2 at 3.05 and 1 at 3.12 Å)", "Bi1": "8 Ag (4 at 3.05, 2 at 3.10 and 2 at 3.39 Å) and 2 Au at 3.12 Å", "Bi2": "3 Au (1 at 2.92 and 2 at 3.05 Å) and 6 Ag at 3.04 to 3.50 Å"}, "shortest_distances_of_other_pairs_Å": {"Bi–Bi": 3.68}, "lowest_mixture_of_other_formulas": [{"formula": "Ag3Au", "space_group": "Pm-3m", "share_of_atoms": 0.356, "formation_energy_eV_per_atom": -0.059, "structure_is_from": "the Materials Project"}, {"formula": "Bi", "share_of_atoms": 0.333}, {"formula": "Ag4Au3", "space_group": "Immm", "share_of_atoms": 0.311, "formation_energy_eV_per_atom": -0.074, "structure_is_from": "Alexandria"}], "energy_above_that_mixture_meV_per_atom": 137}, "notes_on_the_results": {"notes": ["No lower state came from starting with parallel spins."]}, "run_times": {"relaxation_and_ground_state": ["The learned potential PET-MAD, first guess at the structure, which DFT may not use (9 atoms): 15 s on 4 vCPUs (AMD EPYC).", "r²SCAN single point, 2 runs (9 atoms): 13 s (50 k-points, spin-polarised) and 15 s (180 k-points, light settings) on 4 vCPUs (Intel Xeon).", "r²SCAN single point, 3 runs (9 atoms): from 8 s (180 k-points, spin-polarised, light settings) to 12 s (480 k-points) on 16 vCPUs (Intel Xeon), summing to 30 s.", "r²SCAN relaxation (9 atoms, 192 k-points, 6 steps): 14 s on 16 vCPUs (Intel Xeon).", "r²SCAN single point with band energies (9 atoms, 240 k-points, bands at 314 k-points): 34 s on 16 vCPUs (Intel Xeon).", "r²SCAN single point with density of states (9 atoms, 98 k-points, 784-point k-mesh for the density of states): 16 s on 16 vCPUs (Intel Xeon).", "r²SCAN+SOC single point with density of states (9 atoms, 98 k-points, 784-point k-mesh for the density of states): 35 s on 16 vCPUs (Intel Xeon).", "Together these used 37 vCPU-minutes."]}}